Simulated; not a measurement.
{"material": "5 layers of MoS₂, stacked as AbA BaB AcA CaC AcA", "series": ["5 layers of MoS₂: the stacking changes"], "method": "Plane-wave PAW DFT in VASP, with static nuclei and a dipole correction, for a free-standing stack. It's relaxed in r²SCAN+rVV10 at 380 eV and 12×12 k-points, and again in each of rev-vdW-DF2, optB86b-vdW and LDA, on that method's own lattice. The lattice is the lone layer's. HSE06-D3(BJ) gives single points on the r²SCAN+rVV10 structures, at 350 eV and 6×6 k-points. Levels are generalised Kohn–Sham ones, on the mesh and the lines of symmetry, or for HSE06 on its mesh and at the main method's edges and valleys. Spin–orbit coupling is left out unless it's named, and starts with spin were tried in r²SCAN+rVV10. Each layer's type of structure is assumed, and it may never have been made in that form. The stacking is chosen, and keeps its threefold symmetry. It needn't be the lowest. The FFT grids are set by hand, so that compared runs share them, and VASP warns wherever one is under its accurate size.", "definitions": "A stacking's letters are its planes' sites from the bottom, with capitals for the anions and a space between layers. Two layers are parallel if the sites run the same way from the first plane of each to its second. The binding energy is against the layers alone on the same lattice, per area of one interface, and a spacing is between the facing planes of atoms. The potential's step is the electrostatic potential in the vacuum above less that below, and so is positive where the dipole points up. An electron's vacuum level is that much higher below than above. The polarisation is the dipole per area, which is ε₀ times the step. The moved electrons are those that cross the middle of a gap as the layers are put together.", "known_errors": ["Against measurements, r²SCAN+rVV10's mean absolute error, as a share of their mean, is 16% for the steps of BN's and four dichalcogenides' parallel stacks of 2 to 6 layers (chiefly Wang et al., arXiv:2108.07659, and Cao et al., arXiv:2407.20303; 14 values, mostly too low; 18% in changes between like cases, with 13 of 16 the right way; mark met); 0.3% for hexagonal layers' lattice constants, against their bulk crystals' (11 values, mostly too high; 2.2% in changes between like cases, with 53 of 53 the right way; mark met); 1.6% for the distances between layers' middles, against their bulk crystals' (13 values, mostly too high; 3.4% in changes between like cases, with 67 of 67 the right way; mark met). The marks are our own, and were set beforehand.", "r²SCAN+rVV10's steps are 10% off measured ones in bilayers and 20% in thicker stacks, for BN and dichalcogenides. It puts MoS₂'s above those of WS₂, MoSe₂ and WSe₂, where the one study of all four puts it lowest.", "The LDA has no long-range dispersion. Its binding energies in an early sample of bilayers differ from r²SCAN+rVV10's by 34% (144 cases, mostly below, and 50% at worst).", "Band edges and gaps weren't checked against measurements. These methods' gaps, HSE06's included, are usually under a free layer's quasiparticle gap."], "layers": [{"layer": "MoS₂", "structure": "trigonal prismatic (H)", "r²SCAN+rVV10": {"own_lattice_constant_A": 3.171, "strain_percent": 0.0, "size_of_its_own_step_V": 0.0}}], "each_layer_against_the_one_below": ["antiparallel", "parallel", "antiparallel", "antiparallel"], "lattice_constant_A": {"r²SCAN+rVV10": 3.171, "rev-vdW-DF2": 3.163, "optB86b-vdW": 3.161, "LDA": 3.12}, "binding_energy_meV_per_A2": {"r²SCAN+rVV10": 22.3, "LDA": 12.8}, "spacings_from_the_bottom_A": {"r²SCAN+rVV10": [3.117, 3.088, 3.107, 3.116], "rev-vdW-DF2": [3.04, 3.014, 3.039, 3.04], "optB86b-vdW": [3.058, 3.047, 3.058, 3.058], "LDA": [2.926, 2.894, 2.927, 2.926]}, "potential's_step_mV": {"r²SCAN+rVV10": -57.0, "rev-vdW-DF2": -63.4, "optB86b-vdW": -58.2, "LDA": -83.3, "HSE06-D3(BJ)": -52.1}, "methods_agree_on_its_sign": "yes", "polarisation_pC_per_m": {"r²SCAN+rVV10": -0.505, "rev-vdW-DF2": -0.561, "optB86b-vdW": -0.515, "LDA": -0.738, "HSE06-D3(BJ)": -0.461}, "rise_of_the_mean_potential_at_the_atoms_from_each_layer_to_the_next_mV": {"r²SCAN+rVV10": [7.7, -55.8, -1.4, -7.5], "rev-vdW-DF2": [9.0, -62.1, -1.7, -8.8], "rev-vdW-DF2 with spin–orbit coupling": [9.1, -62.0, -1.7, -8.8], "optB86b-vdW": [7.6, -56.8, -1.3, -7.7], "LDA": [13.7, -81.5, -2.5, -13.0], "HSE06": [6.7, -51.1, -1.3, -6.5]}, "electrons_moved_up_across_each_gap_1e12_per_cm2": {"r²SCAN+rVV10": [-0.1, 1.78, -0.02, 0.07]}, "gap_eV": {"r²SCAN+rVV10": 1.097, "rev-vdW-DF2": 0.932, "rev-vdW-DF2 with spin–orbit coupling": 0.918, "optB86b-vdW": 0.97, "LDA": 0.796, "HSE06": 1.508}, "valence_and_conduction_edges_against_the_vacuum_above_eV": {"r²SCAN+rVV10": [-5.541, -4.444], "rev-vdW-DF2": [-5.557, -4.626], "rev-vdW-DF2 with spin–orbit coupling": [-5.554, -4.637], "optB86b-vdW": [-5.532, -4.562], "LDA": [-5.459, -4.663], "HSE06": [-5.779, -4.27]}, "their_places": {"r²SCAN+rVV10": ["Γ, with 3%, 20%, 40%, 30% and 7% on the layers from the bottom", "K, with 0%, 100%, 0%, 0% and 0% on the layers from the bottom"], "rev-vdW-DF2 with spin–orbit coupling": ["Γ, with 3%, 19%, 40%, 31% and 7% on the layers from the bottom", "0.53 of the way from Γ to K, with 15%, 39%, 27%, 14% and 5% on the layers from the bottom"], "HSE06": ["Γ, with 3%, 21%, 40%, 29% and 6% on the layers from the bottom", "K, with 0%, 100%, 0%, 0% and 0% on the layers from the bottom"]}, "r²SCAN+rVV10_structure": {"cell_A": [[2.7463, -1.5856, 0.0], [2.7463, 1.5856, 0.0], [0.0, 0.0, 43.0]], "fractional_positions": {"S": "0.0000 0.0000 0.1743; 0.0000 0.0000 0.2468; 0.3333 0.3333 0.3193; 0.3333 0.3333 0.3918; 0.0000 0.0000 0.4636; 0.0000 0.0000 0.5361; 0.6667 0.6667 0.6083; 0.6667 0.6667 0.6808; 0.0000 0.0000 0.7533; 0.0000 0.0000 0.8258", "Mo": "0.3333 0.3333 0.2105; 0.0000 0.0000 0.3555; 0.6667 0.6667 0.4998; 0.0000 0.0000 0.6446; 0.6667 0.6667 0.7896"}}, "run_times": ["r²SCAN+rVV10 relaxation in VASP, 3 runs (3 atoms): 91 to 119 s each on 8 vCPUs (AMD EPYC).", "r²SCAN+rVV10 relaxation in VASP (15 atoms): 784 s on 16 vCPUs (AMD EPYC).", "r²SCAN+rVV10 single point and bands in VASP (15 atoms): 408 s on 32 vCPUs (AMD EPYC).", "rev-vdW-DF2 relaxation in VASP, 3 runs (3 to 15 atoms): 71 to 527 s each on 8 vCPUs (AMD EPYC).", "rev-vdW-DF2 single point and bands in VASP (15 atoms): 240 s on 16 vCPUs (AMD EPYC).", "rev-vdW-DF2 single point and bands with spin–orbit coupling in VASP (15 atoms): 1,332 s on 32 vCPUs (AMD EPYC).", "optB86b-vdW relaxation in VASP, 3 runs (3 to 15 atoms): 59 to 331 s each on 8 vCPUs (AMD EPYC).", "optB86b-vdW single point and bands in VASP (15 atoms): 179 s on 16 vCPUs (AMD EPYC).", "LDA relaxation in VASP, 3 runs (3 to 15 atoms): 29 to 791 s each on 8 vCPUs (AMD EPYC).", "LDA single point and bands in VASP (15 atoms): 247 s on 16 vCPUs (AMD EPYC).", "r²SCAN+rVV10 single points with spin in VASP (15 atoms): 1,008 s on 16 vCPUs (AMD EPYC).", "r²SCAN+rVV10 single points of the layers, together and alone, in VASP (15 atoms): 572 s on 16 vCPUs (AMD EPYC).", "HSE06-D3(BJ) single point in VASP (15 atoms): 1,108 s on 32 vCPUs (AMD EPYC)."]}